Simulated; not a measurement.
{"formula": "Zr7O8N4", "space_group": "P-1", "property": "relaxed structure and formation energy", "method": {"name": "r²SCAN", "program": "dft", "known_error": "On oxides and halides in our tests, it missed measured formation enthalpies by 0.07 eV per atom and volumes by 1% on average. Its competing phases and elements may have used one too. Put on one zero, their energies agreed within 0.13 meV per atom in nine of ten, but about one magnetic run in fifty ended in another state."}, "notes": ["A learned potential took the relaxation's first steps, and DFT finished it. No distortion of lower symmetry was looked for, except any that an order of spins or orbitals brings, so the crystal may be unstable against one.", "The hull is built from a list of measured and predicted phases of these elements, in the same method. Most of those were relaxed by a learned potential and then loosely by DFT, which in a few left the potential's cell as it was.", "In our tests the cohesive energies of 22 transition metals missed by 0.4 eV per atom on average, and a compound carries its elements' errors in proportion.", "A label such as Zr1 counts that element's sites, in the structure's order.", "The formation energy is relative to ω-Zr (lower in r²SCAN than its usual form), O₂ molecules and N₂ molecules.", "The relaxed crystal is itself among the listed phases, one from the Materials Project.", "The gap in r²SCAN is typically 20 to 30% too narrow, by our tests."], "values": {"formation_energy_eV_per_atom": -3.02, "energy_above_hull_meV_per_atom": 18, "cohesive_energy_eV_per_atom": 7.32, "band_gap_eV": 3.08, "gap_is_direct": false, "least_direct_gap_eV": 3.32, "density_g_per_cm3": 5.84, "volume_Å3_per_atom": 12.32, "magnetic_order": "none", "dimensions_of_bonding": 3, "is_polar": false, "nearest_neighbours_Å": {"Zr–N": 2.06, "Zr–O": 2.07}, "neighbours": {"Zr1": "4 O (2 at 2.07 and 2 at 2.13 Å) and 2 N at 2.16 Å [ZrO₄N₂ octahedron, angles 80 to 100°]", "Zr2": "2 N at 2.06 and 2.10 Å and 5 O (4 at 2.13 to 2.32 and 1 at 2.84 Å)", "Zr3": "4 O (3 at 2.11 to 2.19 and 1 at 2.47 Å) and 3 N (1 at 2.18, 1 at 2.24 and 1 at 2.29 Å)", "Zr4": "5 O (4 at 2.11 to 2.27 and 1 at 2.60 Å) and 2 N at 2.12 and 2.17 Å", "O1": "4 Zr (3 at 2.13 and 1 at 2.84 Å)", "O2": "4 Zr at 2.11 to 2.32 Å", "O3": "4 Zr (3 at 2.07 to 2.19 and 1 at 2.60 Å)", "O4": "4 Zr (2 at 2.16, 1 at 2.23 and 1 at 2.47 Å)", "N1 and N2": "4 Zr at 2.06 to 2.29 Å"}, "shortest_distances_of_other_pairs_Å": {"Zr–Zr": 3.3}, "lowest_mixture_of_other_formulas": [{"formula": "Zr2ON2", "space_group": "P1", "share_of_atoms": 0.526, "formation_energy_eV_per_atom": -2.404, "structure_is_from": "the Materials Project"}, {"formula": "ZrO2", "space_group": "P2_1/c", "share_of_atoms": 0.474, "formation_energy_eV_per_atom": -3.742, "structure_is_from": "the Materials Project"}], "energy_above_that_mixture_meV_per_atom": 18}, "structure": {"cell": {"a": 6.165, "b": 6.221, "c": 6.424, "alpha": 100.48, "beta": 99.8, "gamma": 99.23}, "sites": [["Zr", "1a", 0, 0, 0], ["Zr", "2i", 0.1584, 0.6137, 0.3225], ["Zr", "2i", 0.2797, 0.1271, 0.6182], ["Zr", "2i", 0.3961, 0.6773, 0.8664], ["O", "2i", 0.0558, 0.6726, 0.8906], ["O", "2i", 0.1836, 0.4284, 0.5704], ["O", "2i", 0.3231, 0.0812, 0.951], ["O", "2i", 0.4223, 0.8306, 0.5929], ["N", "2i", 0.0695, 0.9244, 0.317], ["N", "2i", 0.4334, 0.5929, 0.1814]], "relaxed_in": "r²SCAN", "before_relaxation": {"source": "a calculated one from the Materials Project", "space_group": "P-1", "cell": {"a": 6.231, "b": 6.289, "c": 6.487, "alpha": 100.48, "beta": 99.87, "gamma": 99.13}, "sites": [["Zr", "1a", 0, 0, 0], ["Zr", "2i", 0.1592, 0.615, 0.3218], ["Zr", "2i", 0.2789, 0.1268, 0.6193], ["Zr", "2i", 0.3955, 0.6755, 0.8656], ["O", "2i", 0.056, 0.6719, 0.8918], ["O", "2i", 0.1842, 0.4288, 0.5695], ["O", "2i", 0.3232, 0.0824, 0.9524], ["O", "2i", 0.4223, 0.831, 0.5929], ["N", "2i", 0.0689, 0.9247, 0.3173], ["N", "2i", 0.4344, 0.5939, 0.1817]]}}, "notes_on_the_results": {"notes": ["Through its 4 O and 2 N, Zr1 shares edges with 6 Zr, and corners with 6 Zr (Zr–O/N–Zr 130 to 131°). Through their 5 O and 2 N, Zr2 and Zr4 each share edges with 9 Zr, and corners with 3 Zr. Through its 4 O and 3 N, Zr3 shares edges with 9 Zr, and corners with 3 Zr.", "Another structure of this formula, one from the Materials Project in space group P1, lies 2 meV per atom below the crystal, which counts as a tie, and has nearly the same volume.", "No moments survive from a start with parallel spins.", "The band gap is indirect, from the zone-boundary point k = (0, 0.5, 0) to a point near k = (0.41, 0.34, −0.55). The least direct gap lies at Γ. Here k is in the reciprocal axes of the conventional cell."]}, "run_times": {"relaxation_and_ground_state": ["The learned potential PET-MAD, first guess at the structure, which DFT may not use (19 atoms): 15 s on 4 vCPUs (AMD EPYC).", "r²SCAN single point, 2 runs (19 atoms): 8 s (48 k-points, spin-polarised) and 12 s (180 k-points) on 16 vCPUs (AMD EPYC).", "r²SCAN relaxation (19 atoms, 48 k-points, 5 steps): 9 s on 16 vCPUs (AMD EPYC).", "r²SCAN single point with band energies, 3 runs (19 atoms, 48 k-points): from 7 s (bands at 30 k-points) to 16 s (bands at 176 k-points) on 16 vCPUs (AMD EPYC), summing to 35 s.", "Together these used 18 vCPU-minutes."]}}